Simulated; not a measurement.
{"formula": "Sc4Rh3Ge", "space_group": "Pmmm", "property": "electric field gradients and quadrupole couplings", "method": {"name": "r²SCAN", "program": "dft", "known_error": "In our tests on 74 crystals, 83 quadrupole couplings of various elements lay typically 10% from the measured ones, and within 25% four times in five, though small ones can be far off."}, "notes": ["The gradients are for atoms at rest. Vzz is the tensor's principal value of largest size. A coupling is the size of eQVzz/h, for the isotope's tabulated quadrupole moment Q (Stone, IAEA, INDC(NDS)-0833, 2021). A site's number counts its element's sites in the structure's order."], "caution": "Some of these results are doubtful; see the notes after them.", "values": {"sites": {"Sc1": {"Vzz_1e21_V_per_m2": 0.62, "asymmetry": 0.1, "Vzz_axis": "along a", "isotope": "45Sc", "quadrupole_coupling_size_MHz": 3.31, "highest_NQR_line_MHz": 0.709}, "Sc2": {"Vzz_1e21_V_per_m2": -2.6, "asymmetry": 0.75, "Vzz_axis": "along c", "isotope": "45Sc", "quadrupole_coupling_size_MHz": 13.8, "highest_NQR_line_MHz": 2.78}, "Sc3": {"Vzz_1e21_V_per_m2": -1.66, "asymmetry": 0.42, "Vzz_axis": "along b", "isotope": "45Sc", "quadrupole_coupling_size_MHz": 8.83, "highest_NQR_line_MHz": 1.86}, "Rh1": {"Vzz_1e21_V_per_m2": -0.83, "asymmetry": 0.91}, "Rh2": {"Vzz_1e21_V_per_m2": -0.54, "asymmetry": 0.06}, "Ge": {"Vzz_1e21_V_per_m2": -2.43, "asymmetry": 0.2, "isotope": "73Ge", "quadrupole_coupling_size_MHz": 11.5, "highest_NQR_line_MHz": 1.91}}}, "structure": {"cell": {"a": 3.252, "b": 4.569, "c": 9.196}, "sites": [["Sc", "1a", 0, 0, 0], ["Sc", "1c", 0, 0, 0.5], ["Sc", "2r", 0, 0.5, 0.2427], ["Rh", "1f", 0.5, 0.5, 0], ["Rh", "2s", 0.5, 0, 0.2499], ["Ge", "1h", 0.5, 0.5, 0.5]], "relaxed_in": "r²SCAN", "starting_structure": "a calculated one from the Alexandria database"}, "ground_state": {"method": "r²SCAN", "program": "dft", "energy_above_hull_meV_per_atom": 83, "magnetic_order": "none"}, "notes_on_the_results": {"notes": ["At Rh1, Rh2 and Ge, a coarser mesh of k-points may change the gradient by up to a quarter, or by 0.04 × 10²¹ V/m² where it is small.", "Where the asymmetry is near 1, Vzz's sign and axis say little."]}, "run_times": {"this_property": ["r²SCAN single point with electric field gradients, 2 runs (8 atoms): 10 s (1,300 k-points) and 22 s (2,808 k-points) on 16 vCPUs (AMD EPYC)."]}}